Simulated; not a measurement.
{"formula": "Ru5Si3", "space_group": "Pbam", "property": "dilute substitutional solute", "of": {"solute": "W"}, "method": {"name": "r²SCAN supercell, relaxed in a fixed cell and corrected for its strain", "program": "dft", "known_error": "In pure non-magnetic metals, plain r²SCAN missed 22 measured heats of solution by 0.13 eV on average and up to 0.5, 32 changes of volume by 0.6 Å³ and up to 3.8, with transition metals' the worst, and 18 bindings with a vacancy by 0.07 eV and up to 0.2, and all three heats at saturation were 0.3 to 0.7 eV too high; no compound was checked."}, "notes": ["One atom of W took the place of one of Si or Ru in a supercell of 64 atoms that repeats every 9.6 Å, and the atoms were relaxed in the fixed cell. Each of five unlike sites was calculated.", "An element's sites are numbered in the order in which the structure lists them."], "caution": "The crystal's structure or ground state is in some doubt; see the notes after the results.", "values": {"replaces": "Si", "site": ["Si", "4h", 0.1302, 0.8636, 0.5], "heat_of_solution_from_its_element_eV": -0.83, "chemical_potential_of_the_replaced_atom_for_that_heat_from_its_element_eV": -1.32, "heat_of_solution_at_saturation_eV": -0.52, "change_of_volume_Å3_per_solute_atom": 4.8}, "structure": {"cell": {"a": 5.234, "b": 9.784, "c": 4.018}, "sites": [["Ru", "2a", 0, 0, 0], ["Ru", "4g", 0.1579, 0.2731, 0], ["Ru", "4h", 0.1654, 0.6094, 0.5], ["Si", "2c", 0, 0.5, 0], ["Si", "4h", 0.1302, 0.8636, 0.5]], "relaxed_in": "r²SCAN", "starting_structure": "a calculated one from the Materials Project"}, "ground_state": {"method": "r²SCAN", "program": "dft", "energy_above_hull_meV_per_atom": 38, "magnetic_order": "none"}, "notes_on_the_results": {"notes": ["Its heat of solution on Si2 is −0.83 eV, counted from bcc W (space group Im-3m), so dissolving it gives off heat. By these energies the host lies above a mixture of other phases, and so can't grow in equilibrium. The conditions that those would set stand in for its growth, with a chemical potential, counted from the element at 0 K, of −1.32 eV for Si. The heat would be 0.27 eV on Ru2, 0.42 eV on Si1, 0.73 eV on Ru1 and 0.82 eV on Ru3. At saturation the heat on Si2 is −0.52 eV, with chemical potentials, counted from the elements at 0 K, of −0.32 eV for W and −1.32 eV for Si, in equilibrium with elemental Ru, solid RuSi from the Materials Project and solid WRu₇ from our own calculations. That heat depends on how stable solid WRu₇ really is, for which only a predicted structure was used. With little or no cost even then, it may dissolve far beyond the dilute limit, or form a compound that isn't listed. The host lies 38 meV per atom above its competing phases of other formulas, and is taken as level with them for the chemical potentials, which is a convention: setting them by the host and some of those phases could move a heat by many times that much.", "With the W on Si2, relaxing moves the nearest atoms: 10 Ru by between 0.09 Å inwards and 0.09 Å outwards. The W ends 0.03 Å off the site, and as nearest neighbours has 10 Ru at 2.52 to 2.82 Å and 1 Si at 3.00 Å. By the cell's stress and the host's bulk modulus, each atom of W would swell the crystal by 4.8 Å³, or 37% of a mean atom's volume. For the fixed cell's strain, 0.02 eV has been taken off its energy there. The W has next to no moment.", "On Ru2 the W would change the volume by +3.7 Å³, and has 8 Ru at 2.54 to 2.96 Å and 6 Si at 2.61 to 2.96 Å. On Si1 it would change the volume by +5.9 Å³, and has 8 Ru at 2.47 to 2.65 Å. On Ru1 it would change the volume by +5.0 Å³, and has 8 Ru at 2.63 to 2.92 Å and 6 Si at 2.63 to 2.76 Å. On Ru3 it would change the volume by +3.5 Å³, and has 6 Si at 2.59 to 2.84 Å and 7 Ru at 2.63 to 2.83 Å.", "No site between the atoms was calculated. Each cell was relaxed again after the W had been pushed 0.3 Å off its place, so that no symmetry could hold it. That lowered the cell's energy by 0.02 eV for the lone W on Ru1, and the results above are for that form. A lower form may still have been missed. Zero-point motion and the entropy of vibrations are left out.", "The remaining notes are on the crystal's structure and ground state.", "Learned potentials relaxed some other structures of this formula and put them higher, and DFT didn't calculate them, so one may still be lower."]}, "run_times": {"this_property": ["Choice of a supercell: 2 s on 16 vCPUs (AMD EPYC).", "r²SCAN single point (16 atoms, 720 k-points): 15 s on 16 vCPUs (AMD EPYC).", "r²SCAN single point, 14 runs: from 11 s (16 atoms, 720 k-points) to 3.1 min (64 atoms, 180 k-points) on 16 vCPUs (AMD EPYC), summing to 20 min.", "r²SCAN relaxation in a fixed cell, 16 runs (64 atoms, 3×3×3 k-mesh): from 30 s (5 steps) to 1.9 min (7 steps) on 16 vCPUs (AMD EPYC), summing to 17 min.", "Together these used 9.9 vCPU-hours.", "Its runs, timed or not, include those on the perfect crystal, but not any shared ones behind its elements' energies and its competing phases."]}}